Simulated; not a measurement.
{"formula": "CaNi2O3(O2)", "space_group": "Pmmn", "property": "magnetic ground state among collinear orders", "method": {"name": "r²SCAN+U (U = 2.4 eV on Ni)", "program": "dft", "known_error": "On oxides and halides with a U in our tests, it told rightly whether a magnet has a net moment or is an antiferromagnet in 158 of 184, missed measured ordered moments by 0.3 μB on average, and gave an order to 10 of 11 that really have none. Its competing phases and elements may have used one too. Put on one zero, their energies agreed within 0.13 meV per atom in nine of ten, but about one magnetic run in fifty ended in another state."}, "notes": ["The moments are spins alone, and a site's is that within a sphere whose radius is about 0.4 of its atom's shortest bond.", "A label such as O3 counts that element's sites, in the structure's order.", "In our tests on oxides, the gap in r²SCAN with a U missed measured ones by 0.5 eV on average, and was about as often too wide as too narrow.", "With a U, an order of the d orbitals can distort a crystal far more than it really does."], "caution": "Some of these results are doubtful; see the notes after them.", "values": {"magnetic_order": "antiferromagnetic", "kind_of_order_is_decided_in_this_method": true, "net_moment_μB_per_formula_unit": 0.0, "site_moments_μB": {"Ni": [0.97, -0.97], "O3": [0.07, -0.07], "O2": [0.04, -0.04]}, "list_of_orders": [{"order": "the ground state's order (spins opposed in half of the Ni–Ni pairs at 2.77 Å, all at 3.12 Å, all at 3.63 Å, all at 5.43 Å, none at 7.27 Å and all at 7.29 Å)", "energy_meV_per_magnetic_atom": -11.9}, {"order": "spins opposed in half of the Ni–Ni pairs at 2.77 Å, all at 3.12 Å, all at 3.63 Å, all at 5.43 Å, none at 7.27 Å and none at 7.29 Å", "energy_meV_per_magnetic_atom": -11.9}, {"order": "spins opposed in all of the Ni–Ni pairs at 2.77 Å, all at 3.12 Å, none at 3.63 Å, all at 5.43 Å, none at 7.27 Å and all at 7.29 Å", "energy_meV_per_magnetic_atom": -3.0}, {"order": "parallel spins", "energy_meV_per_magnetic_atom": 0}]}, "structure": {"origin_choice": 2, "cell": {"a": 3.633, "b": 10.411, "c": 5.434}, "sites": [["Ca", "2a", 0.25, 0.25, 0.0583], ["Ni", "4e", 0.25, 0.6002, 0.5134], ["O", "2b", 0.25, 0.75, 0.6811], ["O", "4e", 0.25, 0.068, 0.3955], ["O", "4e", 0.25, 0.6792, 0.1881]], "relaxed_in": "r²SCAN+U (U = 2.4 eV on Ni)", "starting_structure": "a calculated one from the Alexandria database"}, "ground_state": {"method": "r²SCAN+U", "program": "dft", "energy_above_hull_meV_per_atom": 124}, "notes_on_the_results": {"notes": ["By their coarse meshes of k-points, the list's energies can be several meV off.", "The crystal's relaxation began in space group Cmcm with 16 atoms in the primitive cell, and didn't keep that symmetry.", "Spins are opposed in half of the Ni–Ni pairs at 2.77 Å and in all at 3.12 Å. The pairs that O bridges at over 140° are Ni–O–Ni at 3.63 Å (144°), all opposed.", "This is the lowest state found from 36 collinear starts. The list's distances and energies, per Ni, are from rougher runs with fewer k-points, on one structure close to the final one. With the two compared states relaxed and with the full k-points, this state lies 9.1 meV per Ni below parallel spins. The list leaves out further states, from +0.2 up. In the list, the state at 0 is a metal.", "Parallel spins gain 202 meV per Ni by a distortion that changes the crystal's symmetry, to which an opposed order led, and the comparison allows for that.", "The electrons with a U may settle in several states, and this is the lowest that a search found in this cell. The orbitals with a U have less symmetry than the starting structure, and the atoms were free to follow."]}}